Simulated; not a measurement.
{"formula": "Sr2Fe2F10·H2O", "space_group": "Cmce", "property": "effective masses", "method": {"name": "r²SCAN+U without spin–orbit coupling or phonons, as the bare bands' conductivity masses, averaged over each edge's carriers at 300 K", "program": "The DFT code and BoltzTraP2 26.3.1"}, "notes": ["A carrier's mass is the harmonic mean over directions.", "The distance to the next band is the least at one k-point, among the states within 0.1 eV of the edge.", "The masses are averaged over magnetic domains.", "The moments are held in their order, which a real crystal may have lost at 300 K. Another order, even of nearly the same energy, can halve or double a heavy mass.", "Values are capped at 50 mₑ. A heavier mass is only rough, and the interpolation's noise can make it far too light.", "These masses can depend strongly on the U, and with the same U two codes differed by a quarter in one of our tests. Real carriers in such a crystal may hop as small polarons, which are left out.", "Coordinates of k are in the reciprocal axes of the conventional cell.", "The remaining notes are on the crystal's structure and ground state.", "In our tests on five chlorides and bromides, the gap in r²SCAN with a U was up to 1.5 eV too narrow. We have tested no fluoride, whose gap may be several eV too narrow.", "r²SCAN+U can choose the wrong magnetic order, or give one to a crystal that really has none."], "caution": "Some of these results are doubtful; see the notes after them.", "values": {"electron_mass_mₑ": "over 50", "electron_masses_by_direction_mₑ": {"along a": "over 50", "along b": "over 50", "along c": "over 50"}, "electron_density_of_states_mass_mₑ": 47, "effective_density_of_conduction_states_at_300_K_per_cm3": 8e+21, "conduction_bottom_at": "zone-boundary point k = (0, 1, 0)", "distance_to_the_next_conduction_band_of_its_spin_eV": 0.0, "hole_mass_mₑ": 17, "hole_masses_by_direction_mₑ": {"along b": 8.4, "along a": 25, "along c": "over 50"}, "hole_density_of_states_mass_mₑ": 11, "effective_density_of_valence_states_at_300_K_per_cm3": 8.6e+20, "valence_top_at": "zone-boundary point k = (0.5, 0.5, 0.5)", "distance_to_the_next_valence_band_of_its_spin_eV": 0.0}, "structure": {"cell": {"a": 7.859, "b": 19.789, "c": 10.789}, "sites": [["Sr", "8e", 0.25, 0.2202, 0.25], ["Sr", "8f", 0, 0.1195, 0.5466], ["Fe", "8e", 0.25, 0.0342, 0.25], ["Fe", "8f", 0, 0.1822, 0.9369], ["O", "8f", 0, 0.0824, 0.9545], ["H", "16g", 0.1024, 0.0588, 0.9246], ["F", "8f", 0, 0.029, 0.212], ["F", "8f", 0, 0.18, 0.7536], ["F", "8f", 0, 0.1992, 0.1129], ["F", "8f", 0, 0.2189, 0.3986], ["F", "16g", 0.2001, 0.1055, 0.3649], ["F", "16g", 0.2112, 0.0342, 0.6248], ["F", "16g", 0.2416, 0.1885, 0.9218]], "relaxed_in": "r²SCAN+U (U = 2.5 eV on Fe)", "starting_structure": "a measured one from the Crystallography Open Database"}, "ground_state": {"method": "r²SCAN+U", "program": "dft", "energy_above_hull_meV_per_atom": 0, "magnetic_order": "antiferromagnetic", "kind_of_order_is_decided_in_this_method": false}, "notes_on_the_results": {"notes": ["The conduction band comes within 0.02 eV of its bottom at the zone-boundary point k = (0.5, 0.5, 0.5) too.", "Electrons, whose edge lies at the zone-boundary point k = (0, 1, 0): 510 mₑ along a, 2000 along b and 8400 along c, with a harmonic mean of 1200. Their band comes within 0.02 eV of that edge at the zone-boundary point k = (0.5, 0.5, 0.5), where the gap counts as direct. Their density-of-states mass, with all bands and valleys, is 46.8 mₑ. At the edge's own wavevector, the next band of its spin lies 0.02 eV higher. Among the states within 0.1 eV of the edge, that vertical distance falls to zero.", "Holes, whose edge lies at the zone-boundary point k = (0.5, 0.5, 0.5): 8.36 mₑ along b, 24.7 along a and 57 along c, with a harmonic mean of 16.9. Their density-of-states mass, with all bands and valleys, is 10.6 mₑ. At the edge's own wavevector, the next band of its spin lies 0.08 eV lower. Among the states within 0.1 eV of the edge, that vertical distance falls to zero.", "The remaining notes are on the crystal's structure and ground state.", "The magnetic order is undecided, since the lowest states are too close to rank with confidence."], "on_the_method": {"known_error": "We have no test on magnets or on bands as narrow as its electrons' and holes', whose masses depend strongly on the functional and the U, and whose real carriers often hop as small polarons."}}, "run_times": {"this_property": ["r²SCAN+U single point with band energies, 8 runs (68 atoms, 48 k-points, spin-polarised): from 60 s (bands at 1 k-point) to 4.2 min (bands at 160 k-points) on 16 vCPUs (AMD EPYC), summing to 23 min.", "BoltzTraP2, band interpolation and Boltzmann transport (68 atoms, 36 bands, 239 irreducible k-points): 6 s on 4 vCPUs (Intel Xeon).", "Together these used 6.3 vCPU-hours."]}}